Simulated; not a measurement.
{"formula": "AgAu6Ge", "space_group": "P4/mmm", "property": "electric field gradients and quadrupole couplings", "method": {"name": "r²SCAN", "program": "dft", "known_error": "These runs use's own PAW data, which differ from the ground state's."}, "notes": ["The gradients are for atoms at rest. Vzz is the tensor's principal value of largest size. A coupling is the size of eQVzz/h, for the isotope's tabulated quadrupole moment Q (Stone, IAEA, INDC(NDS)-0833, 2021). A site's number counts its element's sites in the structure's order.", "Spin–orbit coupling is left out, which can move the gradients at and beside Au. In our tests it moved some heavy elements' by next to nothing, and Bi's in Bi₂Se₃ by over half."], "caution": "Some of these results are doubtful; see the notes after them.", "structure": {"cell": {"a": 4.111, "c": 8.338}, "sites": [["Ag", "1a", 0, 0, 0], ["Au", "1c", 0.5, 0.5, 0], ["Au", "1d", 0.5, 0.5, 0.5], ["Au", "4i", 0, 0.5, 0.2485], ["Ge", "1b", 0, 0, 0.5]], "relaxed_in": "r²SCAN", "starting_structure": "a calculated one from the Alexandria database"}, "values": {"sites": {"Ag": {"Vzz_1e21_V_per_m2": 0.53, "asymmetry": 0.0}, "Au1": {"Vzz_1e21_V_per_m2": -2.8, "asymmetry": 0.0, "Vzz_axis": "along c", "isotope": "197Au", "quadrupole_coupling_size_MHz": 37.0, "highest_NQR_line_MHz": 18.5}, "Au2": {"Vzz_1e21_V_per_m2": -9.89, "asymmetry": 0.0, "Vzz_axis": "along c", "isotope": "197Au", "quadrupole_coupling_size_MHz": 131, "highest_NQR_line_MHz": 65.4}, "Au3": {"Vzz_1e21_V_per_m2": -6.89, "asymmetry": 0.1, "Vzz_axis": "at right angles to c", "isotope": "197Au", "quadrupole_coupling_size_MHz": 91.2, "highest_NQR_line_MHz": 45.7}, "Ge": {"Vzz_1e21_V_per_m2": 1.49, "asymmetry": 0.0, "isotope": "73Ge", "quadrupole_coupling_size_MHz": 7.06, "highest_NQR_line_MHz": 1.18}}}, "ground_state": {"method": "r²SCAN", "program": "dft", "energy_above_hull_meV_per_atom": 92, "magnetic_order": "none"}, "notes_on_the_results": {"notes": ["By Löwdin's projections in the DFT code, Au1's d orbitals hold 9.79 electrons, and dxy + dx²−y² − (dxz + dyz)/2 − dz² is +0.01, with z along the axis of Vzz; Au2's d orbitals hold 9.71 electrons, and dxy + dx²−y² − (dxz + dyz)/2 − dz² is −0.04, with z along the axis of Vzz; Au3's d orbitals hold 9.75 electrons, and dxy + dx²−y² − (dxz + dyz)/2 − dz² is −0.01, with z along the axis of Vzz. These counts move charge from anions to cations, so they compare only between sites with like neighbours, and to about 0.03 electron. A positive imbalance makes Vzz more positive, but uneven p orbitals, which aren't counted, often outweigh it.", "The gradient at Au1, Au2 and Au3 is less sure than the known error says. Those of linear gold(I) were 11 to 38% too small, and those of square-planar gold(III) up to 1.9 mm/s off, most of all where the measured one is near zero.", "At Ag and Ge, a coarser mesh of k-points may change the gradient by up to a quarter, or by 0.04 × 10²¹ V/m² where it is small."]}, "run_times": {"this_property": ["r²SCAN single point with electric field gradients (8 atoms, 2,744 k-points): 88 s on 4 vCPUs (Intel Xeon).", "r²SCAN single point with electric field gradients on a coarser k-mesh as a check (8 atoms, 1,280 k-points): 49 s on 4 vCPUs (Intel Xeon).", "r²SCAN single point (8 atoms, 576 k-points): 21 s on 4 vCPUs (AMD EPYC).", "Together these used 11 vCPU-minutes."]}}